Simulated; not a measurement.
{"formula": "KVO3", "space_group": "Pbcm", "property": "the electronic and static permittivities, Born charges and optical vibrations at Γ", "method": {"name": "a repeat of the dielectric response, starting from the crystal as relaxed in r²SCAN", "program": "VASP 6.6.1", "run_in": "r²SCAN", "the_first_calculation_was_run_in": "r²SCAN", "as_run": ["VASP calculated the response to a field from finite fields, and the vibrations at Γ from displacements in r²SCAN, for the crystal as our DFT code relaxed it."], "by_quantity": ["birefringence: r²SCAN, of the electrons alone, at long wavelengths; in size", "refractive index: r²SCAN, of the electrons alone, at long wavelengths"], "the_first_calculation_in_general": "Perturbation theory gives the electronic permittivity and, except in most magnets, the Born charges. Where it can't take the ground state's functional, another stands in. Harmonic vibrations give the ions' part. Against measurements, r²SCAN's electronic permittivity was typically 5% off (HSE06's 2%), at worst 31% high or 66% low, and the top frequency 3%. Across 120 crystals, r²SCAN's static permittivity was typically 4% off below 20, and 21% above. Our DFT code gives the electrons' response and force constants. A repeat uses VASP. Our own scripts take slopes where runs give only forces or Berry phases, impose symmetry and sum rules, find the modes, and apply Gonze and Lee's formulas.", "caveats": ["VASP's response to a field is on a fixed k-mesh, and unlike our DFT code's has no test of its own error."]}, "notes": ["VASP calculated the response to a field from finite fields, and the vibrations at Γ from displacements in r²SCAN, for the crystal as our DFT code relaxed it.", "VASP's response to a field is on a fixed k-mesh, and unlike our DFT code's has no test of its own error. We set its finite fields up to 2.5 times as strong as those from which VASP warns of tunnelling."], "values": {"electronic_permittivity": 3.14, "static_permittivity": 12.9, "refractive_index": 1.772, "birefringence": 0.124, "lowest_optical_vibration_at_Γ_in_cm⁻¹": 40, "highest_vibration_at_Γ_without_the_longitudinal_shift_in_cm⁻¹": 1005, "highest_vibration_at_Γ_with_the_longitudinal_shift_in_cm⁻¹": 1023}, "structure": {"cell": {"a": 5.189, "b": 10.683, "c": 5.653}, "sites": [["K", "4d", 0.0616, 0.1041, 0.25], ["V", "4d", 0.4761, 0.8396, 0.25], ["O", "4c", 0.4126, 0.25, 0], ["O", "4d", 0.1594, 0.851, 0.25], ["O", "4d", 0.3932, 0.4787, 0.25]], "relaxed_in": "r²SCAN", "starting_structure": "a measured one from the Crystallography Open Database"}, "notes_on_the_results": {"notes": ["Electronic permittivity ε∞, with the ions held: 2.89 along a, 3.20 along b and 3.33 along c, with a mean of 3.14. Well below the gap and above the vibrations, the mean gives a refractive index of 1.772, and the birefringence is 0.124.", "Born charges in e, as means over directions: K +1.25 (principal values +1.09, +1.24 and +1.43), V +3.76 (principal values +2.96, +3.79 and +4.54), O1 −2.20 (principal values −4.87, −0.88 and −0.84), O2 −1.35 (principal values −2.41, −0.88 and −0.75), O3 −1.47 (principal values −2.81, −0.89 and −0.72).", "Static permittivity, with the ions free and the cell held: 6.29 along a, 6.07 along b and 26.4 along c, with a mean of 12.9. VASP's static permittivity is only rough, since a small error in the forces would change it by more than a fifth, but it's compared all the same. Of the 9.79 that the ions add to the mean, 6.81 comes from the vibration at 40 cm⁻¹ (kinetic energy 53% K and 41% O). The polar vibrations' mean frequency, weighted by what each adds and taken over inverse squares, is 47 cm⁻¹.", "Optical vibrations at Γ, without the longitudinal shift, run from 40 to 1005 cm⁻¹, and number 57. The lowest one's kinetic energy is 53% K and 41% O, and the highest one's 75% O and 24% V. With the field that a long polar wave brings, the highest frequency in any direction is 1023 cm⁻¹, and that vibration's kinetic energy is 69% O and 31% V."]}, "run_times": {"this_calculation": ["VASP, r²SCAN finite-field permittivity and Born charges with their ground state (20 atoms, 60 k-points): 80 min on 16 vCPUs (AMD EPYC).", "VASP, r²SCAN forces in one displaced cell for Γ phonons, 20 runs (20 atoms, 36 k-points): 2.4 to 7.2 min each on 16 vCPUs, summing to 71 min.", "Together these used 40 vCPU-hours."]}}